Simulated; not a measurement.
{"material": "amorphous SiO₂/largely crystalline HfO₂ with an oxide layer of 50% Lu and 50% Tl", "family": "dipole layers between amorphous silica and largely crystalline hafnia", "design": {"dopant": "Tl", "codopant": "Lu", "share": 50}, "added_cations_1e14_per_cm2": {"Lu": 3.63, "Tl": 3.63}, "method": "Learned potentials made this structure. NEP89 quenched the two films, and PET-MAD relaxed them, and then, with every mass set to 25 u, melted the middle of the stack at 5000 K, held it at 3200 K for 4.5 ps, cooled it to 1400 K in 9 ps and then to 100 K, and relaxed it. r²SCAN at 500 eV (PAW, Γ point, dipole correction) then relaxed it for up to 12 steps, towards 0.12 eV/Å. Atoms tagged 0 stayed where the potentials put them, and those tagged 2 moved as one body. The undoped stacks' and crystalline oxides' values were calculated beforehand in the DFT code, with the same PAW files. A threshold shift is the vacuum step of a blank, which is the same stack with a layer of HfO₂, less this stack's.", "check_against_measurements": "This method missed its check: for six elements, differences between mean shifts were 0.32 V off, where 0.25 was allowed and predicting no change gives 0.44. That supports a large change's direction, and not its size. The other quantities are unchecked. No measured shift was compared for Lu. No measured shift was compared for Tl.", "limits": "There is no silicon channel, gate metal or fixed charge, and the layer was put at the interface by hand. The potentials have no explicit long-range electrostatics. PET-MAD's energies favour large dipoles more than r²SCAN's do, so it probably exaggerates differences between layers. The slab's free faces can set its gap. The melt's height is fixed by an assumed volume for each oxide, which the added thickness mostly repeats.", "note": "This is one small glass. Its step scatters from glass to glass by 0.6 to 1.2 V, depending on the layer, so only the mean of many is a prediction. A state's shares are as the DFT code divides it among the atoms, and another division would give other shares.", "zero_of_the_shifts": "The blank only adds HfO₂ to HfO₂, which should shift nothing, yet its vacuum step lies 0.26 ± 0.05 V from that of the stack with no layer, for an unknown cause. So the zero of these shifts is unsure by about that much, and those from the blank were mostly more negative than the measured ones.", "threshold_shift_of_all_cells_V": {"mean": -0.734, "standard_error": 0.084, "cells": 125, "mean_from_the_stack_with_no_layer": -0.454}, "r2SCAN": {"vacuum_step_hafnia_less_silica_eV": -1.974, "slab_gap_eV": 3.521, "highest_filled_state_shares": {"O": 0.53, "Si": 0.01, "Hf": 0.03, "Lu": 0.01, "Tl": 0.42}, "lowest_empty_state_shares": {"O": 0.4, "Si": 0.0, "Hf": 0.56, "Lu": 0.0, "Tl": 0.03}, "threshold_shift_V": 0.592, "largest_force_left_eV_per_angstrom": 0.468, "dopants": {"Lu": {"effective_coordination_number": 4.99, "oxygen_bond_angstrom": 2.192, "share_of_its_oxygens_on_Si": 0.39, "share_of_its_oxygens_on_Hf": 0.67}, "Tl": {"effective_coordination_number": 2.94, "oxygen_bond_angstrom": 2.518, "share_of_its_oxygens_on_Si": 0.23, "share_of_its_oxygens_on_Hf": 0.69}}, "Si_O_Si_bridges": 45, "oxygens_on_one_Si": 6, "O_O_bonds": 0}, "structure_from_the_learned_potentials": {"cell_angstrom": [10.5, 10.5, 29.0], "elements": "O O O O O O O O Si O Si O O O Si O Si O O Si O Si O O Si Si Si O O O Si O O O Si O Si O O O Si O O O O O O O O Si Si Si Si O Si O O O O Si O O Si O Si O Si O O O Si Si Hf O O Hf Hf O O O O Hf O O O O O Hf O Hf O O O O Hf O O Hf O Hf O Hf O O O O O O Hf O O O O Hf Hf Hf O Hf O O Hf O O O Hf O Hf O O O Hf Hf O O Hf O Hf O O O Hf O Hf O Lu O O Lu Lu Tl O Tl O O Lu Tl Tl O O O", "tags": "0010101011011011001010000001111001010101011010001010001011110011101010112121222212122121111211212112121222112222121121221121221221221121111212111111111111111111", "positions_angstrom": [[5.346, 7.885, 5.479], [6.791, 5.822, 5.88], [10.025, 9.664, 12.214], [0.037, 2.566, 6.695], [5.618, 8.447, 11.966], [3.437, 4.273, 8.114], [6.461, 5.835, 12.246], [1.665, 0.792, 5.727], [4.079, 8.624, 11.443], [7.666, 1.874, 10.35], [1.586, 2.216, 6.489], [7.306, 4.818, 9.95], [0.325, 7.28, 11.497], [2.336, 8.826, 7.226], [7.996, 0.533, 9.497], [1.496, 3.16, 9.727], [7.77, 0.373, 6.328], [4.191, 5.452, 5.856], [8.176, 3.701, 12.232], [1.474, 7.513, 7.702], [5.813, 3.3, 11.664], [8.383, 5.905, 6.149], [7.542, 0.557, 7.923], [5.347, 9.317, 7.676], [9.937, 8.491, 5.939], [5.214, 8.133, 8.79], [2.143, 9.734, 5.864], [0.553, 4.116, 12.102], [7.228, 9.943, 10.418], [4.124, 8.679, 9.822], [2.52, 0.638, 12.453], [5.153, 6.782, 7.875], [8.458, 3.424, 8.015], [3.498, 1.924, 12.509], [2.932, 2.97, 8.929], [3.568, 9.944, 12.152], [5.375, 6.476, 6.278], [8.232, 7.852, 11.685], [8.534, 5.994, 7.774], [2.954, 7.489, 11.72], [9.028, 3.075, 6.517], [7.3, 1.331, 13.148], [9.917, 4.814, 9.729], [8.937, 9.77, 6.029], [1.902, 5.475, 10.42], [9.098, 7.178, 5.403], [3.725, 9.862, 5.423], [1.899, 6.135, 6.922], [9.62, 0.251, 9.753], [8.52, 4.809, 8.885], [6.933, 8.457, 10.977], [2.922, 4.879, 6.683], [5.168, 9.394, 6.047], [10.449, 7.977, 7.394], [9.695, 8.036, 12.322], [0.84, 8.941, 5.16], [6.528, 7.695, 9.628], [1.446, 0.647, 11.192], [9.639, 1.656, 12.017], [10.352, 0.446, 11.194], [6.382, 10.398, 5.614], [2.355, 1.893, 7.876], [1.73, 7.004, 10.753], [4.012, 2.631, 10.053], [8.006, 2.076, 11.941], [8.192, 1.866, 5.82], [4.206, 3.104, 11.62], [2.261, 3.598, 5.891], [1.661, 7.654, 9.289], [8.988, 4.465, 5.665], [0.758, 4.336, 10.544], [6.9, 4.53, 11.514], [3.94, 2.428, 23.415], [0.917, 6.351, 17.542], [2.651, 4.181, 23.785], [2.72, 9.438, 19.584], [1.275, 4.18, 22.315], [0.152, 9.43, 22.018], [7.932, 5.923, 21.824], [7.927, 9.425, 21.824], [1.578, 3.306, 14.663], [3.937, 9.428, 23.415], [4.178, 4.429, 19.825], [5.406, 5.929, 22.017], [5.091, 7.678, 23.836], [6.805, 4.129, 20.267], [2.679, 9.428, 21.832], [2.778, 4.687, 14.084], [9.064, 4.781, 18.925], [8.341, 4.662, 16.78], [6.61, 5.309, 17.799], [7.897, 7.677, 23.776], [1.044, 0.033, 20.025], [8.705, 6.888, 16.708], [1.274, 7.681, 22.316], [5.696, 1.426, 16.352], [2.646, 0.678, 23.786], [9.678, 9.633, 19.962], [1.259, 7.662, 20.183], [3.942, 5.928, 23.413], [9.017, 7.477, 19.646], [6.526, 4.18, 22.31], [6.192, 1.601, 19.508], [10.337, 7.681, 23.84], [5.093, 4.179, 23.837], [2.649, 7.681, 23.788], [1.702, 0.32, 13.801], [1.306, 4.756, 20.042], [9.185, 9.428, 23.407], [2.682, 5.932, 21.831], [0.155, 2.43, 22.019], [5.401, 9.43, 22.02], [4.15, 4.608, 15.454], [9.187, 2.429, 23.408], [5.094, 0.411, 17.941], [8.173, 8.819, 16.991], [5.088, 0.679, 23.839], [4.322, 2.446, 20.029], [7.895, 0.681, 23.772], [10.336, 0.679, 23.836], [0.209, 6.846, 15.631], [9.567, 9.628, 18.035], [7.898, 4.182, 23.785], [6.377, 7.505, 20.251], [6.518, 0.68, 22.307], [7.929, 2.437, 21.824], [2.981, 5.911, 19.865], [0.158, 5.931, 22.024], [10.34, 4.178, 23.838], [0.615, 8.807, 15.815], [1.272, 0.68, 22.314], [9.187, 5.927, 23.41], [9.69, 1.686, 14.968], [9.756, 4.92, 15.356], [6.521, 7.68, 22.306], [3.712, 7.667, 19.391], [0.024, 6.169, 19.239], [3.387, 9.885, 17.712], [6.399, 9.374, 17.718], [2.68, 2.426, 21.833], [7.384, 6.02, 19.635], [5.403, 2.43, 22.019], [7.985, 2.563, 19.515], [8.232, 2.715, 17.572], [10.146, 3.446, 13.824], [8.202, 9.922, 15.407], [3.99, 0.435, 19.994], [7.55, 1.556, 15.232], [5.336, 3.607, 16.742], [2.987, 9.0, 15.093], [9.687, 7.74, 13.887], [4.83, 7.297, 17.188], [3.586, 4.431, 12.273], [7.116, 3.786, 15.487], [10.198, 10.143, 14.478], [6.602, 6.794, 14.216], [1.222, 1.996, 16.721], [1.784, 6.33, 14.555], [4.057, 2.368, 18.107], [8.855, 0.872, 20.015]]}, "structure_after_r2SCAN": {"cell_angstrom": [10.5, 10.5, 29.0], "elements": "O O O O O O O O Si O Si O O O Si O Si O O Si O Si O O Si Si Si O O O Si O O O Si O Si O O O Si O O O O O O O O Si Si Si Si O Si O O O O Si O O Si O Si O Si O O O Si Si Hf O O Hf Hf O O O O Hf O O O O O Hf O Hf O O O O Hf O O Hf O Hf O Hf O O O O O O Hf O O O O Hf Hf Hf O Hf O O Hf O O O Hf O Hf O O O Hf Hf O O Hf O Hf O O O Hf O Hf O Lu O O Lu Lu Tl O Tl O O Lu Tl Tl O O O", "tags": "0010101011011011001010000001111001010101011010001010001011110011101010112121222212122121111211212112121222112222121121221121221221221121111212111111111111111111", "positions_angstrom": [[5.346, 7.885, 5.479], [6.791, 5.822, 5.88], [10.001, 9.759, 12.272], [0.037, 2.566, 6.695], [5.564, 8.476, 11.962], [3.437, 4.273, 8.114], [6.424, 5.898, 12.194], [1.665, 0.792, 5.727], [4.034, 8.668, 11.414], [7.691, 1.932, 10.277], [1.586, 2.216, 6.489], [7.278, 4.87, 9.912], [0.256, 7.365, 11.485], [2.336, 8.826, 7.226], [7.978, 0.544, 9.491], [1.554, 3.191, 9.807], [7.77, 0.373, 6.328], [4.191, 5.452, 5.856], [8.194, 3.785, 12.158], [1.474, 7.513, 7.702], [5.836, 3.319, 11.614], [8.383, 5.905, 6.149], [7.542, 0.557, 7.923], [5.347, 9.317, 7.676], [9.937, 8.491, 5.939], [5.214, 8.133, 8.79], [2.143, 9.734, 5.864], [0.696, 4.283, 12.158], [7.152, 10.014, 10.434], [4.104, 8.664, 9.804], [2.514, 0.712, 12.404], [5.153, 6.782, 7.875], [8.458, 3.424, 8.015], [3.472, 2.023, 12.454], [2.932, 2.97, 8.929], [3.574, 10.037, 12.067], [5.375, 6.476, 6.278], [8.187, 7.952, 11.732], [8.534, 5.994, 7.774], [2.876, 7.563, 11.719], [9.028, 3.075, 6.517], [7.333, 1.383, 13.035], [9.884, 4.751, 9.785], [8.937, 9.77, 6.029], [1.809, 5.604, 10.292], [9.098, 7.178, 5.403], [3.725, 9.862, 5.423], [1.899, 6.135, 6.922], [9.588, 0.222, 9.78], [8.52, 4.809, 8.885], [6.891, 8.518, 10.987], [2.922, 4.879, 6.683], [5.168, 9.394, 6.047], [10.449, 7.977, 7.394], [9.654, 8.134, 12.344], [0.84, 8.941, 5.16], [6.536, 7.736, 9.636], [1.432, 0.678, 11.157], [9.675, 1.782, 11.942], [10.34, 0.492, 11.197], [6.382, 10.398, 5.614], [2.355, 1.893, 7.876], [1.655, 7.112, 10.722], [4.077, 2.494, 9.942], [8.026, 2.166, 11.854], [8.192, 1.866, 5.82], [4.238, 3.098, 11.463], [2.261, 3.598, 5.891], [1.616, 7.796, 9.284], [8.988, 4.465, 5.665], [0.78, 4.393, 10.549], [6.882, 4.592, 11.476], [3.187, 2.803, 22.986], [0.926, 6.48, 17.535], [1.898, 4.556, 23.356], [2.261, 10.048, 19.233], [0.522, 4.555, 21.886], [-0.601, 9.805, 21.59], [7.179, 6.298, 21.395], [7.174, 9.8, 21.395], [1.561, 3.412, 14.553], [3.184, 9.803, 22.987], [3.37, 4.85, 19.194], [4.652, 6.304, 21.588], [4.338, 8.053, 23.407], [5.906, 4.331, 19.786], [1.926, 9.803, 21.403], [2.558, 4.768, 13.565], [8.41, 4.949, 18.803], [8.132, 4.704, 16.522], [6.301, 5.483, 17.258], [7.144, 8.052, 23.348], [0.488, 0.422, 19.604], [8.858, 6.884, 16.749], [0.521, 8.056, 21.888], [5.505, 1.57, 15.91], [1.893, 1.053, 23.358], [9.204, 9.871, 19.526], [0.188, 8.087, 19.766], [3.189, 6.303, 22.984], [8.135, 7.796, 19.032], [5.773, 4.555, 21.881], [5.827, 1.771, 19.238], [9.584, 8.056, 23.411], [4.34, 4.554, 23.408], [1.896, 8.056, 23.359], [1.706, 0.379, 13.754], [0.475, 5.113, 19.74], [8.432, 9.803, 22.979], [1.929, 6.307, 21.402], [-0.598, 2.805, 21.59], [4.648, 9.805, 21.591], [4.156, 4.913, 14.68], [8.434, 2.804, 22.98], [4.896, 0.759, 17.594], [7.85, 8.793, 16.77], [4.335, 1.054, 23.41], [4.031, 3.032, 19.489], [7.142, 1.056, 23.344], [9.582, 1.054, 23.408], [0.255, 6.899, 15.528], [9.244, 9.819, 17.589], [7.145, 4.556, 23.357], [5.591, 7.722, 19.75], [5.765, 1.055, 21.878], [7.176, 2.812, 21.396], [2.112, 6.272, 19.282], [-0.595, 6.306, 21.595], [9.587, 4.553, 23.41], [0.779, 8.807, 15.782], [0.519, 1.055, 21.886], [8.434, 6.302, 22.982], [9.667, 1.711, 14.965], [9.776, 4.908, 15.368], [5.768, 8.055, 21.878], [2.852, 8.138, 19.337], [-0.74, 6.521, 18.76], [3.204, 10.214, 17.397], [6.17, 9.668, 17.41], [1.927, 2.801, 21.404], [6.645, 6.24, 19.193], [4.65, 2.805, 21.59], [7.575, 2.821, 19.246], [7.937, 2.816, 17.298], [10.076, 3.455, 13.781], [8.093, 9.855, 15.167], [3.45, 1.071, 19.622], [7.498, 1.505, 15.116], [5.158, 3.813, 16.044], [3.06, 9.029, 14.854], [9.689, 7.802, 13.906], [4.384, 7.745, 17.398], [3.558, 4.486, 11.836], [7.105, 3.851, 15.086], [10.247, 10.172, 14.56], [6.229, 6.735, 14.209], [1.075, 2.479, 16.724], [1.693, 6.389, 14.328], [3.995, 2.76, 17.564], [8.449, 1.156, 19.684]]}, "run_times": ["melt and quench of 2 cells with the learned potential PET-MAD, 64 runs (160 atoms): 1,968 to 5,215 s each on 4 vCPUs (AMD EPYC, Intel Xeon).", "r²SCAN relaxation, 125 runs (160 atoms): 128 to 1,288 s each on 16 vCPUs (AMD EPYC, Intel Xeon).", "HSE06 single point, 4 runs (160 atoms): 514 to 918 s each on 16 vCPUs (AMD EPYC, Intel Xeon)."]}